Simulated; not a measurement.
{"formula": "Sr2CaOsO6", "space_group": "P2_1/c", "property": "effective masses", "method": {"name": "r²SCAN without spin–orbit coupling or phonons, as the bare bands' conductivity masses, averaged over each edge's carriers at 300 K", "program": "The DFT code and BoltzTraP2 26.3.1"}, "notes": ["A carrier's mass is the harmonic mean over directions.", "The distance to the next band is the least at one k-point, among the states within 0.1 eV of the edge.", "Spin–orbit coupling on its heavy atoms can change the masses markedly.", "The moments are held in their order, which a real crystal may have lost at 300 K. Another order, even of nearly the same energy, can halve or double a heavy mass.", "The remaining notes are on the crystal's structure and ground state.", "The magnetic orders were compared without spin–orbit coupling, which is strong on Os, and can change which is lowest.", "r²SCAN can choose the wrong magnetic order, or give one to a crystal that really has none."], "caution": "Some of these results are doubtful; see the notes after them.", "values": {"electron_mass_mₑ": 5.6, "electron_masses_by_direction_mₑ": {"at 4° from c": 3.6, "along b": 5.1, "at 4° from the normal to the bc plane": 17}, "electron_density_of_states_mass_mₑ": 12, "effective_density_of_conduction_states_at_300_K_per_cm3": 1e+21, "distance_to_the_next_conduction_band_of_its_spin_eV": 0.0, "hole_mass_mₑ": 6.0, "hole_masses_by_direction_mₑ": {"along b": 2.6, "at 4° from [10−1]": 13, "at 23° from the normal to the bc plane": 23}, "hole_density_of_states_mass_mₑ": 9.0, "effective_density_of_valence_states_at_300_K_per_cm3": 6.7e+20, "distance_to_the_next_valence_band_of_its_spin_eV": 0.0}, "structure": {"cell": {"a": 5.759, "b": 5.856, "c": 9.974, "beta": 125.22}, "sites": [["Sr", "4e", 0.2591, 0.0422, 0.7484], ["Ca", "2a", 0, 0, 0], ["Os", "2d", 0.5, 0, 0.5], ["O", "4e", 0.1953, 0.0224, 0.2725], ["O", "4e", 0.2735, 0.6933, 0.0417], ["O", "4e", 0.3586, 0.2353, 0.0439]], "relaxed_in": "r²SCAN", "starting_structure": "a calculated one from the Alexandria database"}, "ground_state": {"method": "r²SCAN", "program": "dft", "energy_above_hull_meV_per_atom": 0, "magnetic_order": "antiferromagnetic"}, "notes_on_the_results": {"notes": ["Two bands of one spin meet at the valence top, to within 5 meV.", "HSE06 puts a band edge in another valley, so the masses may differ from these.", "The gap of these bands, 0.17 eV, is well under HSE06's, 1.35, but HSE06 can overstate the gaps of such compounds, so either may be the nearer.", "The real crystal may be a metal, without these band edges.", "The magnetic cell is twice as large as the crystal's primitive cell. That folds the bands, so the next band can be the same one, brought from another wavevector.", "The remaining notes are on the crystal's structure and ground state.", "Learned potentials relaxed some other structures of this formula and put them higher, and DFT didn't calculate them, so one may still be lower.", "The ground state's band edges weren't searched for again with spin–orbit coupling, so its gap with that may be too wide.", "Without a U, the gap in r²SCAN of a compound with moments on an open d shell can be several times too narrow."], "on_the_method": {"known_error": "We have no test on magnets or on bands as narrow as its electrons' and holes', whose masses depend strongly on the functional, and whose real carriers often hop as small polarons."}}, "run_times": {"this_property": ["r²SCAN single point with band energies, 7 runs (40 atoms, 192 k-points, spin-polarised): from 1.7 min (bands at 2 k-points) to 12 min (bands at 320 k-points) on 16 vCPUs (Intel Xeon), summing to 36 min.", "BoltzTraP2, band interpolation and Boltzmann transport (40 atoms, 12 bands, 558 irreducible k-points): 14 s on 4 vCPUs (AMD EPYC).", "Together these used 9.6 vCPU-hours."]}}